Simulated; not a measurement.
{"formula": "Ba3Zn9Ga2", "space_group": "Immm", "property": "orbital make-up of the electronic states", "method": {"name": "r²SCAN, with Löwdin's projections of the states", "program": "our DFT code", "known_error": "In our tests on 61 crystals, our DFT code and VASP agreed within 0.05 eV on a centre and 1 point on a share nine times in ten, but another choice of orbitals often changes a share by 10 to 60% of itself, and typically moves a centre by 0.1 eV, or by 0.3 for an early metal's d and 0.7 for a metal's p."}, "notes": ["Our DFT code projects the states on free atoms' orbitals, made orthogonal by Löwdin's method, and our own script averages over energy, so counts and shares are approximate.", "A shell's centre is the mean energy of the middle 80% of its filled states, over all its element's atoms, and its marks are the means around their 10% and 90% points. Its count includes its share of the bonds, so a formally empty shell has one too.", "In our tests against measurement (in arXiv:1505.05245 and arXiv:2007.11150), r²SCAN put the d states of Zn and Cd 1.6 to 3.2 eV too high.", "Energies are from the Fermi level, and states are counted down to −17 eV. A shell may have gaps between its marks, so its centre is a mean and needn't be a level. Weight in a distant band can pull a mark far out, and the centre too.", "Densities of states are of both spins, and are converged to about 5%, except beside narrow peaks and in dips. Those at the Fermi level are averaged over about 0.1 eV, so beside a steep edge they take in its tail.", "The empty d shell of Ba is projected on for the shares, and not for the counts.", "The d shell of Ba is wide enough to take in part of the neighbours' states, so its weight at the Fermi level can be too high.", "These states are calculated without spin–orbit coupling, which would split Ba 5p."], "caution": "Some of these results are doubtful; see the notes after them.", "structure": {"cell": {"a": 4.337, "b": 8.174, "c": 18.628}, "sites": [["Ba", "2a", 0, 0, 0], ["Ba", "4i", 0, 0, 0.2535], ["Zn", "2d", 0.5, 0, 0.5], ["Zn", "8l", 0, 0.3352, 0.1185], ["Zn", "8l", 0, 0.3387, 0.3768], ["Ga", "4h", 0, 0.17, 0.5]], "relaxed_in": "r²SCAN", "starting_structure": "a calculated one from the Alexandria database"}, "values": {"filled_shells": {"Ba 5p": {"electrons_per_atom": 6.0, "centre_eV": -13.89, "lower_mark_eV": -14.1, "upper_mark_eV": -13.7}, "Zn 3d": {"electrons_per_atom": 10.0, "centre_eV": -7.46, "lower_mark_eV": -7.9, "upper_mark_eV": -7.1}, "Ga 4s": {"electrons_per_atom": 1.6, "centre_eV": -6.1, "lower_mark_eV": -9.3, "upper_mark_eV": -2.2}, "Ga 4p": {"electrons_per_atom": 3.2, "centre_eV": -2.95, "lower_mark_eV": -7.4, "upper_mark_eV": -0.5}}, "states_at_the_fermi_level_per_eV_per_atom": 0.61, "mean_states_per_eV_per_atom_in_ranges_from_the_fermi_level": {"−1.5 to 0 eV": 0.43, "−0.3 to 0 eV": 0.5, "0 to 0.3 eV": 0.71, "0 to 1.5 eV": 0.5}, "shares_at_the_fermi_level_percent": {"Ba 5d": 38, "Ga 4p": 13, "Zn 3d": 1, "Ga 4s": 1, "the rest": 48}, "states_at_the_fermi_level_per_eV_per_atom_of_its_element": {"Ba 5d": 1.08, "Zn 3d": 0.008, "Ga 4s": 0.032, "Ga 4p": 0.55}}, "ground_state": {"method": "r²SCAN", "program": "our DFT code", "energy_above_hull_meV_per_atom": 133, "magnetic_order": "none"}, "notes_on_the_results": {"notes": ["Within 1.5 eV of the Fermi level the density of states, per eV and atom and averaged over about 0.1 eV, is highest (0.72) at +0.20 eV. It stays above half of that from −0.83 to +1.08 eV. Within 1.5 eV of the Fermi level it is lowest (0.30) at −0.95 eV.", "The rest of the states lies in shells that aren't named, such as most elements' outer s, or in no orbital, as between the atoms. At the Fermi level it is so large that the named shells are a poor description. Most metals' empty p shells aren't projected on, so their neighbours' counts and shares take in part of that weight.", "The remaining notes are on the crystal's structure and ground state.", "The crystal's relaxation moved far from the starting structure.", "Started from a learned potential's guess instead, DFT relaxes the crystal into another form, with space group Immm and 22.82 Å³ per atom, which is 17 meV per atom lower, and which the energy above the hull doesn't count."]}, "run_times": {"this_property": ["Our DFT code, r²SCAN single point with density of states, 2 runs (14 atoms, 9×9×9 k-mesh, 16×16×16 k-mesh for the density of states): 3.0 to 4.3 min each on 16 vCPUs (Intel Xeon).", "Of these, the runs added for the analysis of the shells (methods run: r²SCAN) used 47 vCPU-minutes.", "Of these, the runs added for the analysis of the Fermi level (methods run: r²SCAN) used 68 vCPU-minutes.", "A calculation may also rest on runs that weren't added for it."]}}